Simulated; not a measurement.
{"formula": "Y3ScO6", "space_group": "Cmc2_1", "property": "phonon spectrum", "method": {"name": "harmonic phonons by finite displacements in r²SCAN", "program": "The DFT code for the forces and phonopy 4.13 for the dynamical matrices, with our own scripts for the force constants, their interpolation and the sums", "known_error": "In our tests of r²SCAN on insulators without moments, the highest optical frequency at Γ, without any longitudinal shift, was typically 1.3% from the measured one (91 crystals) and the entropy at 298 K 1.2% (62), with nine in ten within about 6 and 4%, but one soft polar mode was 30% too low. Those tests had phonopy's usual interpolation, and not this one, which hasn't been tested against measurement. It's least sure for the softest sound waves, which it can make too stiff or too soft, and so for the displacements, above all in layers, chains or molecules."}, "notes": ["The force constants are from frozen waves at 6 distinct wavevectors, on a superlattice that is at least 11 Å across.", "The LO–TO splitting is from Born charges and ε∞ found by perturbation theory with r²SCAN.", "The optical frequencies at Γ are without the shift of the longitudinal modes.", "The sums over the modes are given whether or not the crystal survives to each temperature, and leave out anharmonicity and thermal expansion.", "An instability between the calculated wavevectors could be missed, as could a weak one to a uniform strain.", "The Debye temperature is that of a Debye spectrum with the same mean frequency, and can lie far from the usual one, which rests on the sound waves.", "Wavevectors q are in the reciprocal axes of the conventional cell. After ≡ comes the shortest equivalent one.", "The remaining notes are on the crystal's structure and ground state.", "The gap in r²SCAN is typically 20 to 30% too narrow, by our tests."], "caution": "The crystal's structure or ground state is in some doubt; see the notes after the results.", "values": {"has_imaginary_modes": false, "highest_frequency_cm-1": 700, "optical_frequencies_at_gamma_cm-1": [84, 112, 120, 129, 132, 136, 155, 161, 165, 170, 190, 201, 202, 204, 221, 227, 236, 242, 245, 245, 273, 277, 280, 286, 296, 304, 309, 316, 325, 328, 336, 350, 353, 359, 374, 377, 383, 406, 419, 421, 422, 422, 432, 443, 460, 472, 497, 510, 521, 531, 541, 564, 574, 603, 605, 629, 651], "highest_longitudinal_frequency_at_gamma_cm-1": 693, "frequencies_at_zone_boundary_cm-1": {"q = (1, 0, 0) ≡ (0, 1, 0)": [56, 88, 97, 101, 111, 115, 128, 146, 148, 152, 170, 174, 176, 190, 193, 202, 210, 215, 218, 219, 240, 241, 244, 249, 251, 282, 297, 297, 306, 309, 319, 321, 328, 332, 355, 373, 374, 378, 381, 387, 402, 404, 414, 430, 436, 443, 457, 474, 487, 505, 521, 531, 531, 559, 581, 592, 600, 619, 630, 700], "q = (1/2, 1/2, 0)": [77, 78, 85, 86, 103, 129, 132, 140, 149, 160, 169, 170, 172, 173, 190, 203, 203, 220, 228, 230, 236, 250, 252, 258, 280, 286, 296, 302, 312, 316, 320, 326, 328, 339, 340, 347, 358, 383, 386, 390, 398, 415, 425, 427, 435, 446, 467, 471, 480, 509, 516, 518, 535, 564, 576, 589, 604, 621, 647, 678], "q = (0, 0, 1/2)": [85, 85, 94, 94, 98, 98, 138, 138, 145, 145, 153, 153, 184, 184, 196, 196, 233, 233, 234, 234, 247, 247, 261, 261, 288, 288, 294, 294, 310, 310, 330, 330, 340, 340, 361, 361, 388, 388, 401, 401, 411, 411, 437, 437, 439, 439, 461, 461, 494, 494, 495, 495, 542, 542, 577, 577, 633, 633, 653, 653], "q = (1, 0, 1/2)": [88, 88, 124, 124, 135, 135, 141, 141, 148, 148, 171, 171, 191, 191, 199, 199, 210, 210, 223, 223, 243, 243, 245, 245, 286, 286, 292, 292, 309, 309, 333, 333, 356, 356, 366, 366, 388, 388, 403, 403, 416, 416, 432, 432, 435, 435, 446, 446, 489, 489, 491, 491, 548, 548, 590, 590, 606, 606, 662, 662], "q = (1/2, 1/2, 1/2)": [96, 96, 114, 114, 132, 132, 138, 138, 151, 151, 157, 157, 179, 179, 209, 209, 220, 220, 236, 236, 241, 241, 252, 252, 285, 285, 305, 305, 313, 313, 332, 332, 341, 341, 362, 362, 382, 382, 399, 399, 410, 410, 431, 431, 440, 440, 455, 455, 491, 491, 507, 507, 537, 537, 582, 582, 621, 621, 655, 655]}, "dispersion_cm-1": {"(ζ, 0, 0)": {"ζ = 0": [0, 0, 0, 84, 112, 121, 129, 132, 136, 157, 161, 165, 171, 190, 201, 202, 221, 221, 227, 236, 242, 245, 247, 273, 277, 280, 286, 296, 304, 316, 325, 328, 336, 349, 350, 353, 375, 375, 383, 402, 419, 421, 422, 422, 432, 443, 458, 460, 472, 510, 521, 531, 537, 541, 564, 603, 605, 629, 651, 661], "ζ = 1/2*": [52, 63, 102, 109, 115, 116, 121, 131, 139, 159, 170, 175, 176, 179, 192, 203, 216, 222, 223, 227, 239, 242, 252, 254, 278, 287, 299, 299, 308, 312, 320, 332, 335, 337, 346, 352, 356, 376, 390, 392, 398, 415, 418, 428, 438, 443, 466, 470, 480, 508, 516, 527, 531, 547, 578, 590, 609, 629, 641, 678], "ζ = 1": [56, 88, 97, 101, 111, 115, 128, 146, 148, 152, 170, 174, 176, 190, 193, 202, 210, 215, 218, 219, 240, 241, 244, 249, 251, 282, 297, 297, 306, 309, 319, 321, 328, 332, 355, 373, 374, 378, 381, 387, 402, 404, 414, 430, 436, 443, 457, 474, 487, 505, 521, 531, 531, 559, 581, 592, 600, 619, 630, 700]}, "(0, ζ, 0)": {"ζ = 0": [0, 0, 0, 84, 112, 120, 129, 136, 136, 155, 162, 165, 171, 190, 201, 202, 204, 221, 227, 242, 245, 245, 255, 273, 277, 280, 290, 296, 304, 309, 316, 325, 328, 341, 353, 359, 375, 377, 383, 403, 406, 419, 422, 422, 425, 443, 459, 467, 497, 510, 517, 531, 541, 564, 574, 586, 603, 608, 629, 693], "ζ = 1/2*": [37, 50, 81, 107, 124, 126, 127, 128, 137, 156, 160, 165, 173, 185, 195, 203, 212, 214, 226, 230, 231, 245, 252, 261, 272, 284, 296, 299, 306, 312, 317, 319, 325, 329, 357, 360, 374, 383, 387, 395, 396, 410, 423, 426, 439, 443, 450, 477, 488, 508, 521, 522, 538, 575, 576, 580, 606, 611, 630, 697], "ζ = 1": [56, 88, 97, 101, 111, 115, 128, 146, 148, 152, 170, 174, 176, 190, 193, 202, 210, 215, 218, 219, 240, 241, 244, 249, 251, 282, 297, 297, 306, 309, 319, 321, 328, 332, 355, 373, 374, 378, 381, 387, 402, 404, 414, 430, 436, 443, 457, 474, 487, 505, 521, 531, 531, 559, 581, 592, 600, 619, 630, 700]}, "(0, 0, ζ)": {"ζ = 0": [0, 0, 0, 84, 116, 120, 129, 132, 142, 155, 161, 165, 171, 190, 202, 204, 204, 221, 227, 236, 245, 245, 249, 273, 277, 280, 286, 304, 305, 309, 323, 328, 336, 341, 350, 359, 375, 377, 383, 387, 406, 421, 422, 422, 432, 435, 460, 472, 497, 506, 521, 531, 541, 544, 574, 603, 605, 627, 651, 679], "ζ = 1/4*": [49, 50, 83, 111, 113, 118, 122, 137, 143, 145, 163, 165, 166, 179, 179, 208, 210, 228, 229, 242, 249, 257, 259, 269, 284, 286, 287, 304, 315, 318, 320, 328, 331, 345, 346, 351, 376, 388, 394, 398, 411, 411, 420, 429, 432, 446, 452, 466, 496, 498, 509, 519, 542, 546, 571, 594, 621, 626, 647, 672], "ζ = 1/2": [85, 85, 94, 94, 98, 98, 138, 138, 145, 145, 153, 153, 184, 184, 196, 196, 233, 233, 234, 234, 247, 247, 261, 261, 288, 288, 294, 294, 310, 310, 330, 330, 340, 340, 361, 361, 388, 388, 401, 401, 411, 411, 437, 437, 439, 439, 461, 461, 494, 494, 495, 495, 542, 542, 577, 577, 633, 633, 653, 653]}}, "density_of_states": {"bin_width_cm-1": 40, "percent_of_modes": [0, 2, 6, 9, 8, 9, 7, 9, 9, 8, 8, 5, 6, 4, 4, 4, 2, 0]}, "mean_frequency_cm-1": 330, "mean_frequency_by_element_cm-1": {"Y": 192, "Sc": 306, "O": 403}, "debye_temperature_of_the_mean_frequency_K": 633, "widest_gap_cm-1": 0, "zero_point_energy_meV_per_atom": 61.4, "vibrational_free_energy_meV_per_atom": {"50 K": 61, "100 K": 60, "200 K": 51, "298 K": 35, "600 K": -53, "1000 K": -225}, "vibrational_entropy_J_per_K_mol_atoms": {"50 K": 0.9, "100 K": 4.3, "200 K": 12.4, "298 K": 19.6, "600 K": 35.0, "1000 K": 47.2}, "isochoric_heat_capacity_J_per_K_mol_atoms": {"50 K": 2.4, "100 K": 7.8, "200 K": 15.9, "298 K": 19.8, "600 K": 23.4, "1000 K": 24.4}, "isochoric_specific_heat_at_298_K_J_per_g_K": 0.487, "mean_on_site_force_constant_N_per_m": {"Y": 238, "Sc": 308, "O": 171}, "rms_displacement_along_one_axis_at_298_K_Å": {"Y": 0.067, "Sc": 0.068, "O": 0.08}, "rms_displacement_along_one_axis_at_0_K_Å": {"Y": 0.035, "Sc": 0.04, "O": 0.056}, "rms_displacement_by_axis_at_298_K_Å": {"Y": {"a": 0.068, "b": 0.066, "c": 0.065}, "Sc": {"a": 0.077, "b": 0.068, "c": 0.059}, "O": {"a": 0.085, "b": 0.079, "c": 0.076}}}, "structure": {"cell": {"a": 8.909, "b": 10.938, "c": 5.533}, "sites": [["Y", "4a", 0, 0.1028, 0], ["Y", "8b", 0.1998, 0.3874, 0.053], ["Sc", "4a", 0, 0.3388, 0.57], ["O", "4a", 0, 0.2775, 0.2254], ["O", "4a", 0, 0.4825, 0.8346], ["O", "8b", 0.1557, 0.2477, 0.7494], ["O", "8b", 0.1608, 0.0147, 0.2743]], "relaxed_in": "r²SCAN", "starting_structure": "a calculated one from the Alexandria database"}, "ground_state": {"method": "r²SCAN", "program": "dft", "energy_above_hull_meV_per_atom": 66, "magnetic_order": "none"}, "notes_on_the_results": {"notes": ["For the interpolation, each force constant, apart from the dipoles' part, which is summed by Ewald's method, is shared among its pair's periodic images, with weights that fall as the seventh power of their distance, and the shares are then adjusted to meet Born and Huang's conditions of rotational invariance and zero stress. That leaves the modes at the superlattice's own wavevectors as they were calculated.", "The zone's boundary is listed only where a wave doubles the cell. The softest mode there has 68% of its kinetic energy on Y and 27% on O. O moves furthest.", "The spectrum has no gap wider than 6 cm⁻¹.", "The dispersion's lines are in the reciprocal axes of the conventional cell, and run from Γ up to the wave that doubles the primitive cell. A point with * is interpolated, which is least sure for the lowest branches, and can make a real mode imaginary, or an imaginary one real. At ζ = 0 the longitudinal modes have their shift for that direction.", "The remaining notes are on the crystal's structure and ground state.", "The crystal lies 66 meV per atom above another structure of this formula, one built by analogy with a form of Ho₃ScO₆, in space group R-3."]}, "run_times": {"this_property": ["r²SCAN single point (20 atoms, 4×4×4 k-mesh): 27 s on 4 vCPUs (AMD EPYC).", "r²SCAN single point, 145 runs: from 9 s (20 atoms, 4×4×4 k-mesh) to 34 s (40 atoms, 32 k-points) on 16 vCPUs (AMD EPYC), summing to 47 min.", "r²SCAN DFPT permittivity and Born charges with their ground state (20 atoms, 36 k-points, further k-points of its own for the field's response): 12 s on 16 vCPUs (AMD EPYC).", "phonopy, phonon spectrum and thermal properties from given force constants (20 atoms): 9 s on 4 vCPUs (Intel Xeon).", "phonopy, phonon spectrum and thermal properties from given force constants (20 atoms): 33 s on 1 vCPU (Intel Xeon).", "phonopy, phonon density of states from given force constants (20 atoms): 9 s on 1 vCPU (Intel Xeon).", "phonopy, phonon dispersion from given force constants (20 atoms): 1 s on 1 vCPU (Intel Xeon).", "Together these used 13 vCPU-hours."]}}